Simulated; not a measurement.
{"formula": "Zr3Al", "space_group": "Pm-3m", "property": "the elastic constants, and the bulk, shear and Young's moduli, in a hybrid", "method": {"name": "small strains in a hybrid, starting from the crystal as relaxed in PBE0", "program": "dft", "run_in": "PBE0", "as_run": ["The DFT code strained the relaxed crystal in PBE0. Its stresses are corrected for a coarse k-mesh by runs of r²SCAN. r²SCAN has next to no gap there, so that correction is rough. With unscreened exchange a metal's shear constants may be further off."], "in_general": "The crystal is strained slightly along each independent direction, in the hybrid that relaxed it and its own magnetic order. Each cell's atoms are relaxed on a coarse k-mesh, and r²SCAN's change of stress on a fine one corrects for that, except in a magnetic or correlated insulator, or where a strain nearly closes r²SCAN's gap. The moduli are Hill's means at 0 K. The DFT code relaxes the crystal and each strained cell's atoms, and gives the stresses. Our own scripts combine them and fit the constants.", "caveats": ["Those differ slightly, which adds to the error of any difference between the runs, and can by itself fail a check."]}, "caution": "Some of these results are doubtful; see the notes after them.", "structure": {"cell": {"a": 4.366}, "sites": [["Zr", "3c", 0, 0.5, 0.5], ["Al", "1a", 0, 0, 0]], "relaxed_in": "PBE0", "starting_structure": "a calculated one from the Materials Project"}, "values": {"bulk_modulus_in_GPa": 104, "shear_modulus_in_GPa": 61, "Young's_modulus_in_GPa": 154}, "notes_on_the_results": {"notes": ["The DFT code strained the relaxed crystal in PBE0. Its stresses are corrected for a coarse k-mesh by runs of r²SCAN. r²SCAN has next to no gap there, so that correction is rough. With unscreened exchange a metal's shear constants may be further off.", "Elastic constants in GPa (atoms relaxed under strains of about 2%): C₁₁ = 167, C₁₂ = 72.9, C₄₄ = 73.1.", "A polycrystal, by Hill's mean: bulk modulus 104 GPa, shear modulus 61.3 GPa, Young's modulus 154 GPa, Poisson's ratio 0.25.", "With 500 k-points on the coarse mesh in place of 256, the bulk and shear moduli are 105 and 64.7 GPa, and single strains' stiffnesses move by up to 10%.", "Held at the hybrid's lattice and not its own, and with its atoms relaxed, r²SCAN gives a bulk modulus of 105 GPa and a shear modulus of 60.0 GPa."], "on_the_method": {"caveats": ["With 500 k-points on the coarse mesh in place of 256, the bulk and shear moduli are 105 and 64.7 GPa, and single strains' stiffnesses move by up to 10%."]}}, "run_times": {"this_calculation": ["r²SCAN relaxation in a fixed cell for the elastic constants, 3 runs (4 atoms, 17×17×17 k-mesh, 1 step): 4 to 16 s each on 16 vCPUs, summing to 30 s.", "PBE0 relaxation in a fixed cell for the elastic constants, 2 runs (4 atoms, 256 k-points, 1 step): 18 to 20 s each on 16 vCPUs (AMD EPYC).", "r²SCAN single point for the elastic constants, 4 runs (4 atoms): from 6 s (256 k-points) to 10 s (500 k-points) on 4 vCPUs (AMD EPYC), summing to 31 s.", "r²SCAN single point for the elastic constants, 2 runs (4 atoms, 17×17×17 k-mesh): 7 to 12 s each on 16 vCPUs.", "PBE0 single point for the elastic constants, 2 runs (4 atoms, 500 k-points): 42 to 71 s each on 16 vCPUs.", "Together these used 55 vCPU-minutes."]}}